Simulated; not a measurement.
{"formula": "Ni3FeSn2(PO4)6", "space_group": "R3", "property": "Mössbauer parameters", "of": {"nucleus": "119Sn"}, "method": {"name": "r²SCAN", "program": "dft", "known_error": "In our tests its isomer shifts missed 27 measured ones by 0.12 mm/s on average, and its splittings were typically a quarter off, and too large for tin(II)."}, "notes": ["The parameters are for atoms at rest. Velocities are for the γ ray of 23.87 keV. They are calculated without the U, on the structure and in the magnetic order that r²SCAN+U gave. The splitting has the sign of eQVzz, for the excited level's tabulated quadrupole moment Q of −132 mb (Stone, IAEA, INDC(NDS)-0833, 2021). A site's number counts its element's sites in the structure's order.", "The hyperfine field rests on the calculated magnetic order, leaves out its orbital and dipolar parts, and isn't given as a value. At Sb in Pd₂MnSb it was 15% too large (Phys. Rev. C 13, OSTI 7362589).", "The isomer shift is against CaSnO₃ or SnO₂, from the density at the nucleus by a straight line that is fitted to the measured shifts of 27 sites. How well it ranks similar crystals hasn't been tested.", "Spin–orbit coupling is left out, which can move the gradients at and beside Sn. In our tests it moved some heavy elements' by next to nothing, and Bi's in Bi₂Se₃ by over half.", "The gradients are those of the magnetic state, whose order, uneven filling of the orbitals or slight distortion can give a site a gradient or an asymmetry that the structure's symmetry forbids.", "The remaining notes are on the crystal's structure and ground state.", "r²SCAN+U can choose the wrong magnetic order, or give one to a crystal that really has none."], "caution": "The crystal's structure or ground state is in some doubt; see the notes after the results.", "structure": {"cell": {"a": 8.61, "c": 20.279}, "sites": [["Ni", "3a", 0, 0, 0], ["Ni", "3a", 0, 0, 0.2065], ["Ni", "3a", 0, 0, 0.4992], ["Fe", "3a", 0, 0, 0.7023], ["Sn", "3a", 0, 0, 0.3535], ["Sn", "3a", 0, 0, 0.8534], ["P", "9b", -0.0006, 0.7031, 0.1032], ["P", "9b", 0.0363, 0.3687, 0.2683], ["O", "9b", -0.0059, 0.8243, 0.4256], ["O", "9b", 0.0068, 0.1762, 0.2818], ["O", "9b", 0.0053, 0.8326, 0.7794], ["O", "9b", 0.0052, 0.7978, 0.1659], ["O", "9b", 0.0143, 0.2065, 0.6633], ["O", "9b", 0.1366, 0.679, 0.708], ["O", "9b", 0.1375, 0.4531, 0.2065], ["O", "9b", 0.1648, 0.4903, 0.5917]], "relaxed_in": "r²SCAN+U (U = 2.4 eV on Ni and 2.5 eV on Fe)", "starting_structure": "a calculated one from the Alexandria database"}, "values": {"sites": {"Sn1": {"isomer_shift_mm_per_s": -0.03, "quadrupole_splitting_mm_per_s": 0.49, "Vzz_1e21_V_per_m2": -5.94, "asymmetry": 0, "Vzz_axis": "along c", "contact_hyperfine_field_T": null}, "Sn2": {"isomer_shift_mm_per_s": 0.0, "quadrupole_splitting_mm_per_s": 0.57, "Vzz_1e21_V_per_m2": -6.9, "asymmetry": 0, "Vzz_axis": "along c", "contact_hyperfine_field_T": null}}, "mean_isomer_shift_mm_per_s": -0.02}, "ground_state": {"method": "r²SCAN+U", "program": "dft", "energy_above_hull_meV_per_atom": 110, "magnetic_order": "ferrimagnetic", "kind_of_order_is_decided_in_this_method": false}, "notes_on_the_results": {"notes": ["At Sn1 the calculation gives a contact hyperfine field of +1.4 T, counted as positive along the crystal's net spin moment.", "At Sn2 the calculation gives a contact hyperfine field of +0.9 T, counted as positive along the crystal's net spin moment.", "By Löwdin's projections, Sn1's valence shell holds 0.81 s and 1.36 p electrons, of which the p orbital along the axis of Vzz holds 0.49 electrons, and the two across it 0.43 each on average; Sn2's valence shell holds 0.81 s and 1.35 p electrons, of which the p orbital along the axis of Vzz holds 0.49 electrons, and the two across it 0.43 each on average. These counts move charge from anions to cations, so they compare only between sites with like neighbours, and to about 0.03 electron. In our tests an imbalance of under 0.2 electron followed the gradient poorly. In a few test crystals an s electron was worth about +3.6 mm/s of shift, and a p electron −0.4.", "The remaining notes are on the crystal's structure and ground state.", "The magnetic order is undecided, since the lowest states are too close to rank with confidence.", "The Fe ions lie on a symmetry axis and, by a rough count from the net moment, may have their d level partly filled, and no run started from a Jahn–Teller distortion that alternates from ion to ion. So r²SCAN+U could have missed a gap that needs such a distortion, or an order of the orbitals or charges.", "The electrons with a U may settle in several states, and this is the lowest that a search found in this cell.", "The ground state's Fermi level lies less than 0.1 eV below a gap of about 2.4 eV, with 1 hole between them for every 36 atoms. A functional without exact exchange, or a high symmetry, can spread out a carrier that the real crystal traps.", "The crystal comes out as a metal with its U, which suits insulators: a U favours moments, and an order of charges or orbitals that would open a gap can be missed."]}, "run_times": {"this_property": ["r²SCAN single point, 3 runs (36 atoms, spin-polarised): from 41 s (3×3×3 k-mesh) to 3.1 min (6×6×6 k-mesh) on 16 vCPUs (AMD EPYC), summing to 6.8 min.", "r²SCAN single point with electric field gradients, 2 runs (36 atoms, spin-polarised): 1.8 min (5×5×5 k-mesh) and 3.8 min (6×6×6 k-mesh) on 16 vCPUs (AMD EPYC).", "Together these used 3.3 vCPU-hours."]}}